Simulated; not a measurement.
{"formula": "Ag2MgGeS4", "space_group": "I-4", "property": "point defect", "of": {"defect": "Mg vacancy"}, "method": {"name": "r²SCAN supercell at one k-point, searched from several starting structures in PBEsol, corrected for its size, and set against HSE06's band edges", "program": "VASP 6.6.1, with our DFT code for the band edges and the permittivity, and pydefect 0.10.1 for the correction", "known_error": "This sort of defect wasn't checked systematically, but donors' levels deeper than 0.1 eV were 0.4 eV from measured ones on average, and anion vacancies' 0.6 eV; formation energies were 0.5 eV off for Schottky and Frenkel pairs, nearly all in halides, and a like calculation of neutral oxygen vacancies was 0.8 eV off."}, "notes": ["Charges from +4 to −2 were calculated, in a supercell of 48 atoms whose images lie 10.6 Å apart. There, at one mean-value k-point, away from Γ, VASP relaxed 39 defect structures with PBEsol, and then, with r²SCAN, the best at each charge that the defect held. A relaxation stops, often at its first step in the second functional, once it is predicted to gain under 4 meV more in the first or 8 meV in the second, and that gain is counted. One that runs out of steps may have up to 50 meV left. The size correction (after Kumagai and Oba) uses a static permittivity of 7.9 to 8.3 by axis.", "The remaining notes are on the crystal's structure and ground state.", "r²SCAN puts Cu's and Ag's filled d levels too high, so such a compound's gap is typically 0.6 to 1.1 eV too narrow, and can close."], "caution": "Some of these results are doubtful; see the notes after them.", "structure": {"cell": {"a": 5.754, "c": 10.812}, "sites": [["Ag", "2a", 0, 0, 0], ["Ag", "2c", 0, 0.5, 0.25], ["Mg", "2b", 0, 0, 0.5], ["Ge", "2d", 0, 0.5, 0.75], ["S", "8g", 0.217, 0.2689, 0.6314]], "relaxed_in": "r²SCAN", "starting_structure": "a calculated one, made by putting other elements into a structure from the Materials Project or the Crystallography Open Database and relaxing it with the learned potential PET-OMat"}, "values": {"host_band_gap_eV": 2.43, "stable_charges": [2, 0, -2], "further_charges_may_be_stable": true, "transition_levels": [{"charges": "+2/0", "above_valence_band_eV": 0.37, "below_conduction_band_eV": 2.05}, {"charges": "0/-2", "above_valence_band_eV": 0.94, "below_conduction_band_eV": 1.49}], "formation_energy_with_fermi_level_at_valence_band_top_eV": {"+4": 1.83, "+3": 1.46, "+2": 0.87, "+1": 1.5, "0": 1.62, "-2": 3.49}, "formation_energy_with_fermi_level_in_mid_gap_eV": 1.07, "growth_for_these_energies": {"favours_the_defect": "most", "chemical_potentials_from_elements_at_0_K_eV": {"Mg": -3.45}, "in_equilibrium_with": ["elemental S", "solid Ag₁₀Ge₃S₁₁ (structure by analogy)", "solid Ag₈GeS₆ from the Materials Project", "solid Mg₂GeS₄ from the Materials Project"]}, "opposite_growth": {"chemical_potentials_from_elements_at_0_K_eV": {"Mg": -2.93}, "in_equilibrium_with": ["elemental Ag", "solid Ag₁₀Ge₃S₁₁ (structure by analogy)", "solid Ag₈GeS₆ from the Materials Project", "solid Mg₂GeS₄ from the Materials Project"], "adds_to_formation_energy_eV": 0.52}}, "ground_state": {"method": "r²SCAN", "program": "our DFT code", "energy_above_hull_meV_per_atom": 3, "magnetic_order": "none"}, "notes_on_the_results": {"notes": ["Aligned by the mean electrostatic potential, HSE06's valence-band top lies 0.50 eV below r²SCAN's, and its conduction-band bottom 0.19 eV above r²SCAN's, whose gap is 1.73 eV with the supercell's settings. Unless it is said below, a deep level stays put while those edges move, so its depth changes by that edge's shift.", "The level (+2/0) takes more than one electron at once (negative U), and there the charge +1 lies 0.25 eV higher. The level (0/−2) takes more than one electron at once (negative U), and there the charge −1 lies 0.22 eV higher.", "At a charge of −2, its 4 nearest S (at first 2.44 Å away) move about 0.2 Å inwards. At a charge of 0, one S atom nearby moves 1.0 Å towards the site, and then has 1 S at 2.06 Å and 1 Ge at 2.40 Å, while one other S atom moves 1.0 Å towards the site. At a charge of +2, one S atom nearby moves 2.2 Å, into the empty site, and then has 2 S at 2.03 to 2.15 Å.", "These energies put the crystal 3 meV per atom above its competing phases of other formulas, which is within the functional's error, so it is taken as level with them, which narrows the chemical potentials' range or fixes them.", "At a charge of 0 the defect can capture an electron from the conduction-band bottom, which frees 1.27 eV. Its luminescence isn't settled, since its level (0/−1) turns on whether one of its orbitals moves with a band edge, which is in doubt, so these numbers are only for information. The atoms then move, by 17.4 amu^½ Å in mass-weighted distance, and give 2.03 eV to phonons, which is more than that, so it gives off no light. Of that relaxation, 0.06 eV is the correction for the cell's size, mostly for the ions' polarisation beyond it. The motion and its forces are only those within the cell. By the forces that set off that motion, the phonons' mean energy is 14 meV, and so the Huang–Rhys factor is 146. The two states' parabolas cross 0.07 eV up, which is the classical barrier to capture without light. Any error in HSE06's gap passes into these energies. This capture is at the level (0/−1), 1.16 eV above the valence-band top and 1.27 eV below the conduction-band bottom. That isn't among the levels above, since the state at a charge of −1 misses being stable by 0.22 eV where it comes nearest. In that state, with one unpaired electron, its 4 nearest S (at first 2.44 Å away) move about 0.15 Å inwards.", "At a charge of +1 and 0 at least one starting structure didn't settle, or rearranged the whole cell, and is left out. At a charge of 0 or above, the vacancy's holes can bond the anions around it in many ways. So further starting structures brought those anions together, or moved one towards the empty site. The most promising new structures, if any, were also relaxed in r²SCAN, and count where it finds them clearly lower. A still lower one isn't ruled out.", "These further numbers aren't settled. At a charge of −1 the search for a trapped hole found one that is bound by 1.13 eV, but only 20% of it lies on its leading atom. The distortion that traps the hole costs 0.23 eV, so that its light would peak at 1.07 eV.", "With the Fermi level at the conduction-band bottom, Ag on Mg's site and a distant vacancy of Ag together cost 0.6 eV less, so there this vacancy may turn into such a pair.", "These numbers aren't settled, and are only for information. With the Fermi level at the valence-band top, the formation energy came out at 2.78 eV at a charge of −1.", "With the Fermi level less than 0.68 eV below the conduction-band bottom its energy is below zero, so it would form until it had pushed the Fermi level back.", "At a charge of +4 and +3, where it isn't stable, the last carriers may be the band's own, which only so small a cell holds near the defect. The size correction reaches 1.9 eV, so the energy at a charge of +4 is less sure. The level (+2/0) lies inside r²SCAN's own valence band, and would leave the gap if it moved with that edge to HSE06's. Only the nearest neighbours are listed, so longer bonds may be left out. HSE06 often makes so wide a gap too narrow, by a few tenths of an eV or, in the widest, by over 2 eV, so levels may lie further from one edge or both than is given, and one just inside the true gap may be missed. The edges' error also passes into the formation energies of charged states, and of those with a shallow or localised carrier."]}, "run_times": {"this_property": ["Our DFT code, r²SCAN single point (8 atoms, 4×4×4 k-mesh): 7 s on 4 vCPUs (AMD EPYC).", "Our DFT code, HSE06 single point with band energies (8 atoms, 4×4×4 k-mesh, bands at 1 k-point): 36 s on 16 vCPUs (AMD EPYC).", "Our DFT code, r²SCAN single point with band energies (8 atoms, 5×5×5 k-mesh, bands at 4 k-points): 7 s on 4 vCPUs (AMD EPYC).", "Our DFT code, r²SCAN DFPT Γ-point phonons, permittivity and Born charges with their ground state (8 atoms, 75 k-points, further k-points of its own for the field's response): 33 s on 16 vCPUs (AMD EPYC).", "pydefect, finite-size charge corrections, 48 runs: 2 to 4 s each on 4 vCPUs, summing to 2.1 min.", "Its runs, timed or not, include those on the perfect crystal, and any on an element, but not those behind its hull of competing phases."]}}